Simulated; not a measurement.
{"formula": "SnO2", "space_group": "Pa-3", "property": "orbital make-up of the electronic states", "method": {"name": "r²SCAN, with Löwdin's projections of the states", "program": "our DFT code", "known_error": "In our tests on 61 crystals, our DFT code and VASP agreed within 0.05 eV on a centre and 1 point on a share nine times in ten, but another choice of orbitals often changes a share by 10 to 60% of itself, and typically moves a centre by 0.1 eV, or by 0.3 for an early metal's d and 0.7 for a metal's p."}, "notes": ["Our DFT code projects the states on free atoms' orbitals, made orthogonal by Löwdin's method, and our own script averages over energy, so counts and shares are approximate.", "A shell's centre is the mean energy of the middle 80% of its filled states, over all its element's atoms, and its marks are the means around their 10% and 90% points. Its count includes its share of the bonds, so a formally empty shell has one too.", "What a shell has below the lowest energy that is counted, as in the 2s bands of N, O and F, is left out, so its count can be short.", "Energies are from the valence-band top, and states are counted down to −12 eV, or −17 for Sn 5s. A shell may have gaps between its marks, so its centre is a mean and needn't be a level. Weight in a distant band can pull a mark far out, and the centre too.", "The shares of the highest filled and the lowest empty state are means over any states that are degenerate with them. Those within 0.3 eV can differ, since a flatter band nearby can outweigh that state.", "The rest of the states lies in shells that aren't named, such as most elements' outer s, or in no orbital, as between the atoms.", "These states are calculated without spin–orbit coupling, which would split Sn 5p.", "The remaining notes are on the crystal's structure and ground state.", "The gap of an oxide of Zn, Cd, In or tetravalent Sn in r²SCAN is often half the real one."], "caution": "Some of these results are doubtful; see the notes after them.", "structure": {"cell": {"a": 5.101}, "sites": [["Sn", "4a", 0, 0, 0], ["O", "8c", 0.3397, 0.3397, 0.3397]], "relaxed_in": "r²SCAN", "starting_structure": "a calculated one from the Materials Project"}, "values": {"filled_shells": {"Sn 5s": {"electrons_per_atom": 0.7, "centre_eV": -6.58, "lower_mark_eV": -9.1, "upper_mark_eV": -4.2}, "Sn 5p": {"electrons_per_atom": 0.9, "centre_eV": -3.85, "lower_mark_eV": -5.5, "upper_mark_eV": -1.9}, "O 2p": {"electrons_per_atom": 5.0, "centre_eV": -2.34, "lower_mark_eV": -5.8, "upper_mark_eV": -0.3}}, "shares_within_0.3_eV_of_the_valence_band_top_percent": {"O 2p": 97, "Sn 5p": 1, "the rest": 2}, "shares_within_0.3_eV_of_the_conduction_band_bottom_percent": {"Sn 5s": 60, "O 2p": 10, "Sn 5p": 1, "the rest": 29}, "shares_of_the_highest_filled_state_percent": {"O 2p": 98, "the rest": 1}, "shares_of_the_lowest_empty_state_percent": {"Sn 5s": 65, "O 2p": 4, "the rest": 31}}, "ground_state": {"method": "r²SCAN", "program": "our DFT code", "energy_above_hull_meV_per_atom": 99, "magnetic_order": "none"}, "notes_on_the_results": {"notes": ["At the conduction-band bottom the band is so light that few k-points lie near it, so the shares within 0.3 eV of it may be off by 10 points.", "The remaining notes are on the crystal's structure and ground state.", "The crystal lies 99 meV per atom above another structure of this formula, one from the Materials Project in space group P4_2/mnm."]}, "run_times": {"this_property": ["Our DFT code, r²SCAN single point with density of states (12 atoms, 5×5×5 k-mesh, 11×11×11 k-mesh for the density of states): 5 s on 16 vCPUs (AMD EPYC)."]}}